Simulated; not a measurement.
{"formula": "Ba3CaRe2O9", "space_group": "P-3m1", "property": "band gap", "method": {"name": "HSE06, without phonons or spin–orbit coupling", "program": "dft", "known_error": "In our one test on a magnet of a 4d or 5d metal HSE06's gap was about 2 eV wider than the measured one, and in 44 magnetic insulators of 3d metals it missed by 0.7 eV on average."}, "notes": ["Whether the gap is direct is judged in the zone of the magnetic cell, which is twice as large as the crystal's primitive cell and folds its bands.", "HSE06 with spin–orbit coupling isn't set up here for magnets.", "Spin–orbit coupling, which is left out, may change this gap.", "An atomic sphere holds only a third to three quarters of a 4d or 5d ion's spin.", "The remaining notes are on the crystal's structure and ground state.", "Without a U, r²SCAN can turn an insulating oxide or halide with moments into a metal.", "The magnetic orders were compared without spin–orbit coupling, which is strong on Re, and can change which is lowest.", "r²SCAN can give a metal moments that are too large, or that the real one lacks, and can choose the wrong order."], "caution": "Some of these results are doubtful; see the notes after them.", "structure": {"cell": {"a": 5.834, "c": 7.172}, "sites": [["Ba", "1a", 0, 0, 0], ["Ba", "2d", "1/3", "2/3", 0.3397], ["Ca", "1b", 0, 0, 0.5], ["Re", "2d", "1/3", "2/3", 0.8436], ["O", "3e", 0.5, 0, 0], ["O", "6i", 0.179, 0.821, 0.6886]], "relaxed_in": "r²SCAN", "starting_structure": "a calculated one, made by putting other elements into a structure from the Materials Project or the Crystallography Open Database and relaxing it with the learned potential PET-OMat"}, "values": {"band_gap_eV": 1.02, "gap_type": "indirect", "least_direct_gap_eV": 1.06, "band_gap_with_spin_orbit_eV": null, "sizes_of_the_largest_moments_within_atomic_spheres_μB": {"Re": 0.78, "O": 0.1}}, "ground_state": {"method": "r²SCAN", "program": "dft", "energy_above_hull_meV_per_atom": 9, "band_gap_eV": 0.0, "band_gap_with_spin_orbit_eV": 0.0, "magnetic_order": "antiferromagnetic"}, "notes_on_the_results": {"notes": ["HSE06's state is the lower of two that were found with the d or f orbitals filled differently, by 3 meV per atom.", "HSE06 can hold up moments and open a false gap in a compound of a 4d or 5d metal that is really a metal, as many ruthenates and molybdates are.", "The structure was relaxed as a metal's, since r²SCAN leaves it no gap.", "The remaining notes are on the crystal's structure and ground state.", "In its magnetic order, a distortion strains the crystal by up to 1.4% and shifts atoms by up to 0.02 Å, which is averaged out in the structure that is given."]}, "run_times": {"this_property": ["HSE06 single point with band energies, 3 runs (30 atoms, 48 k-points, spin-polarised): from 83 s (bands at 6 k-points) to 2.3 min (bands at 8 k-points) on 32 vCPUs (Intel Xeon), summing to 5.8 min.", "PBEsol+U single point, 6 runs (30 atoms, 8 k-points, spin-polarised): 17 to 27 s each on 4 vCPUs (Intel Xeon), summing to 2.4 min.", "PBEsol+U search for the lowest filling of the orbitals (30 atoms, 8 k-points, spin-polarised, light settings): 10 min on 4 vCPUs (Intel Xeon).", "Together these used 3.9 vCPU-hours."]}}